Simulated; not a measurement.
{"formula": "Er3Ag3Ga8", "space_group": "Immm", "property": "optical response and colour of a metal", "method": {"name": "r²SCAN", "program": "our DFT code", "known_error": "In our tests on 21 metals, its reflectance near 633 nm missed the measured one by 4 percentage points in the median, but by 19 to 28 in copper, TiN and AuAl₂, and in an earlier test by 38 in VN."}, "notes": ["The spectrum is that of independent particles, without local fields or spin–orbit coupling. The free electrons' damping isn't calculated, but taken as 0.1 eV. The transitions between bands are smeared by 0.1 eV, and their lifetimes, which would smooth peaks and dips, are left out.", "A reflectance is a flat surface's at normal incidence, and the colour is that of its mirror reflection in daylight. They and ε are means over polarisations. The film is free-standing and has that mean ε, and the sunlight is AM1.5G. The sphere is far smaller than the wavelength, and a value for a range is a mean over photon energy.", "r²SCAN puts the filled d bands of Ag too high, so any transitions from them begin too low, in a true metal by some tenths of an eV. The 4f electrons of Er are held in the core, so every transition from or to them is missing.", "The lowest plasmon is taken as the first energy at which ε₁ rises through zero with an ε₂ under 2, or under 5 if that zero is sharp. The strongest peak of energy loss can lie far higher. Over 8 eV ε₁ often grazes zero, so the plasmon can be many eV wide, and another zero could have counted. Its energy hasn't been tested against measurement.", "The remaining notes are on the crystal's structure and ground state.", "Er is calculated as trivalent, with its 4f electrons held in the core, so their moment and levels are left out. Its PAW file is pslibrary's, regenerated with an added f projector that was set by agreement with VASP."], "structure": {"cell": {"a": 4.254, "b": 9.471, "c": 12.803}, "sites": [["Er", "2a", 0, 0, 0], ["Er", "4i", 0, 0, 0.3009], ["Ag", "2d", 0.5, 0, 0.5], ["Ag", "4h", 0, 0.1966, 0.5], ["Ga", "8l", 0, 0.2813, 0.1432], ["Ga", "8l", 0, 0.3699, 0.341]], "relaxed_in": "r²SCAN", "starting_structure": "a calculated one from the Materials Project"}, "values": {"unscreened_plasma_energy_of_free_electrons_eV": 3.09, "least_unscreened_plasma_energy_over_polarisations_eV": 2.42, "polarisation_of_plasmon_and_onset": "along a", "lowest_plasmon_eV": 13.85, "interband_onset_eV": null, "reflectance_percent": {"450 nm": 60, "550 nm": 60, "633 nm": 61, "650 nm": 60}, "permittivity_at_633_nm": {"ε1": 2.4, "ε2": 34}, "interband_ε2": {"0.5 eV": 51, "0.75 eV": 39, "1 eV": 38, "1.25 eV": 36, "1.5 eV": 35, "2 eV": 33, "3 eV": 21, "5 eV": 6.2}, "colour_CIELAB": {"L*": 82, "a*": 0, "b*": 0, "C*": 0}, "sunlight_absorbed_by_an_opaque_piece_percent": 39, "daylight_through_a_10_nm_film_percent": 14, "width_of_hyperbolic_range_eV": 0.0, "absorption_of_a_small_sphere_in_water_um2_per_um3": {"400 to 700 nm": 10, "700 to 1350 nm": 3.6}, "mean_interband_ε2_from_800_to_2500_nm": 39}, "ground_state": {"method": "r²SCAN", "program": "our DFT code", "energy_above_hull_meV_per_atom": 0, "magnetic_order_without_4f_moments": "none"}, "notes_on_the_results": {"notes": ["The free electrons' plasma energy is 3.09 eV (3.5 along a, 2.4 along b and 3.2 along c). The plasmon is given for light polarised along a, where the crystal conducts best. That polarisation's ε₁ first rises through zero at 0.98 eV, but with an ε₂ of 31 that is too damped to count as a plasmon. The lowest zero that is sharp, or has little loss, is the plasmon at 13.85 eV.", "For light polarised along a, the ε₂ of the transitions between bands is already over 1 at 0.3 eV, the lowest energy that is looked at, so no onset is given. A clear window, in which it stays under 1 just above the plasmon, is looked for only where the plasmon lies under 5 eV.", "The absorption of a small sphere of it in water has no strong, clear peak between 0.5 and 5 eV, but rises to 83 μm² per μm³ by 5 eV. The sphere's plasmon needs ε₁ near −3.5 and a small ε₂.", "From 0.3 eV, the lowest energy that is looked at, to 0.97 eV, ε₁ is negative for one polarisation and positive for another, and that is the widest of several such stretches. But to count as hyperbolic it has to be larger in size than ε₂ in both, and no such range is 0.05 eV wide. Within that stretch it comes nearest at 0.61 eV, where ε is −13 + 52i along a, 8.9 + 42i along b and 12 + 47i along c."]}, "run_times": {"this_property": ["Our DFT code, r²SCAN single point with independent-particle optics (14 atoms, 288 k-points, 91 empty bands): 16 min on 16 vCPUs (AMD EPYC)."]}}